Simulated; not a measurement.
{"formula": "Tl2PuF6", "space_group": "P4_2/mnm", "property": "effective masses", "method": {"name": "r²SCAN without spin–orbit coupling or phonons, as the bare bands' conductivity masses, averaged over each edge's carriers at 300 K", "program": "The DFT code and BoltzTraP2 26.3.1"}, "notes": ["A carrier's mass is the harmonic mean over directions.", "The distance to the next band is the least at one k-point, among the states within 0.1 eV of the edge.", "A density-of-states mass is that of one band with both spins which would hold as many carriers.", "The moments are held in their order, which a real crystal may have lost at 300 K. Another order, even of nearly the same energy, can halve or double a heavy mass.", "Values are capped at 50 mₑ. A heavier mass is only rough, and the interpolation's noise can make it far too light.", "In reality an actinide's 5f bands are much changed by spin–orbit coupling and by correlation, which are left out, so the figures for any edge that is made of them are only a rough guide.", "The remaining notes are on the crystal's structure and ground state.", "A partly filled 5f shell has several states in r²SCAN, and a calculation can end in one that is up to 0.1 eV per atom above the lowest, with another gap and another ranking of the magnetic orders.", "r²SCAN puts the filled 5f levels of plutonium too high and the empty ones too low, so the real gap may be much wider than r²SCAN's, as it was by 1.5 to 2 eV in our tests of three dioxides.", "r²SCAN can choose the wrong magnetic order, or give one to a crystal that really has none."], "caution": "Some of these results are doubtful; see the notes after them.", "values": {"electron_mass_mₑ": "over 50", "electron_masses_by_direction_mₑ": {"in the ab plane": "over 50", "along c": "over 50"}, "electron_density_of_states_mass_mₑ": 30, "effective_density_of_conduction_states_at_300_K_per_cm3": 4.1e+21, "conduction_bottom_at": "X", "distance_to_the_next_conduction_band_of_its_spin_eV": 0.0, "distance_to_the_conduction_bottom_of_the_other_spin_eV": 0.95, "hole_mass_mₑ": 25, "hole_masses_by_direction_mₑ": {"in the ab plane": 42, "along c": 14}, "hole_density_of_states_mass_mₑ": 19, "effective_density_of_valence_states_at_300_K_per_cm3": 2e+21, "valence_top_at": "Γ", "distance_to_the_next_valence_band_of_its_spin_eV": 0.0, "distance_to_the_valence_top_of_the_other_spin_eV": 1.0}, "structure": {"cell": {"a": 5.743, "c": 12.399}, "sites": [["Tl", "4e", 0, 0, 0.3348], ["Pu", "2a", 0, 0, 0], ["F", "4f", 0.2681, 0.2681, 0], ["F", "8j", 0.3255, 0.3255, 0.3686]], "relaxed_in": "r²SCAN", "starting_structure": "a calculated one from the Alexandria database"}, "ground_state": {"method": "r²SCAN", "program": "dft", "energy_above_hull_meV_per_atom": 65, "magnetic_order": "ferromagnetic", "kind_of_order_is_decided_in_this_method": false}, "notes_on_the_results": {"notes": ["The conduction band comes within 0.02 eV of its bottom at R too.", "Electrons, whose edge lies at X: 1900 mₑ in the ab plane and 3600 along c, with a harmonic mean of 2300. Their band comes within 0.02 eV of that edge at R, where the gap counts as direct. Their density-of-states mass, that of one band with both spins which would hold as many carriers as all their valleys do, is 29.7 mₑ. Two bands of one spin meet at the edge, to within 5 meV. The other spin's edge lies about 0.95 eV higher.", "The valence band comes within 0.02 eV of its top at R too.", "HSE06 puts the conduction bottom at R, so the electrons' masses may differ from these.", "The gap of these bands, 1.56 eV, is well under HSE06's, 3.31, so their edges may be other states than the real ones, or have other shapes.", "The remaining notes are on the crystal's structure and ground state.", "The crystal lies 65 meV per atom above another structure of this formula, one built by analogy with a form of Tl₂NpF₆, in space group Cmcm.", "The ground state's moments on plutonium are the spins alone, without the orbital moments that spin–orbit coupling brings. The real moments on plutonium, and their order, may be quite different, or they may vanish.", "The magnetic order is undecided, since the lowest states are too close to rank with confidence."], "on_the_method": {"known_error": "We have no test on magnets or on bands as narrow as its electrons' and holes', whose masses depend strongly on the functional, and whose real carriers often hop as small polarons."}}, "run_times": {"this_property": ["r²SCAN single point with band energies, 6 runs (18 atoms, 128 k-points, spin-polarised): from 21 s (bands at 1 k-point) to 2.5 min (bands at 320 k-points) on 16 vCPUs, summing to 7.4 min.", "BoltzTraP2, band interpolation and Boltzmann transport (18 atoms, 10 bands, 113 irreducible k-points): 5 s on 4 vCPUs (Intel Xeon).", "Together these used 2.0 vCPU-hours."]}}